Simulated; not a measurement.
{"formula": "Ti4MnCo5", "space_group": "P4/mmm", "property": "electric field gradients and quadrupole couplings", "method": {"name": "r²SCAN", "program": "dft", "known_error": "In our tests on 74 crystals, none a known magnet or with a U, 83 quadrupole couplings lay typically 10% from the measured ones, but small ones can be far off, and in four salts with nearly degenerate d orbitals Fe's Mössbauer splittings were mostly 1.6 to 3 times too large."}, "notes": ["The gradients are for atoms at rest. Vzz is the tensor's principal value of largest size. A coupling is the size of eQVzz/h, for the isotope's tabulated quadrupole moment Q (Stone, IAEA, INDC(NDS)-0833, 2021). A site's number counts its element's sites in the structure's order.", "The gradients are those of the magnetic state, whose order, uneven filling of the orbitals or slight distortion can give a site a gradient or an asymmetry that the structure's symmetry forbids. Where it makes a site's atoms differ, the largest is given. An NQR line leaves out the hyperfine field of that order, which would split it.", "The remaining notes are on the crystal's structure and ground state.", "r²SCAN puts the magnetic metals Cr, Fe and Co too low in energy beside many of their compounds, so one that has been made can seem unstable, most of all where that element is among its competing phases.", "r²SCAN can give a metal moments that are too large, or that the real one lacks, and can choose the wrong order."], "caution": "Some of these results are doubtful; see the notes after them.", "values": {"sites": {"Ti1": {"Vzz_1e21_V_per_m2": 0.67, "asymmetry": 0.0, "isotope": "49Ti", "quadrupole_coupling_size_MHz": 4.0, "highest_NQR_line_MHz": 0.857}, "Ti2": {"Vzz_1e21_V_per_m2": 0.01}, "Mn": {"Vzz_1e21_V_per_m2": 0.87, "asymmetry": 0.0, "isotope": "55Mn", "quadrupole_coupling_size_MHz": 6.94, "highest_NQR_line_MHz": 2.08}, "Co1": {"Vzz_1e21_V_per_m2": 0.27, "asymmetry": 0.0, "Vzz_axis": "along c", "isotope": "59Co", "quadrupole_coupling_size_MHz": 2.71, "highest_NQR_line_MHz": 0.58}, "Co2": {"Vzz_1e21_V_per_m2": -1.81, "asymmetry": 0.0, "Vzz_axis": "along c", "isotope": "59Co", "quadrupole_coupling_size_MHz": 18.4, "highest_NQR_line_MHz": 3.94}, "Co3": {"Vzz_1e21_V_per_m2": -0.3, "asymmetry": 0.0, "Vzz_axis": "along c", "isotope": "59Co", "quadrupole_coupling_size_MHz": 3.01, "highest_NQR_line_MHz": 0.646}}}, "structure": {"cell": {"a": 2.978, "c": 14.717}, "sites": [["Ti", "2g", 0, 0, 0.1934], ["Ti", "2g", 0, 0, 0.3978], ["Mn", "1a", 0, 0, 0], ["Co", "1d", 0.5, 0.5, 0.5], ["Co", "2h", 0.5, 0.5, 0.099], ["Co", "2h", 0.5, 0.5, 0.2973]], "relaxed_in": "r²SCAN", "starting_structure": "a calculated one from the Alexandria database"}, "ground_state": {"method": "r²SCAN", "program": "dft", "energy_above_hull_meV_per_atom": 19, "magnetic_order": "ferromagnetic"}, "notes_on_the_results": {"notes": ["At Co3, a coarser mesh of k-points changes the gradient by 6%.", "By Löwdin's projections, Co1's d orbitals hold 7.79 electrons, and dxy + dx²−y² − (dxz + dyz)/2 − dz² is 0.00, with z along the axis of Vzz; Co2's d orbitals hold 7.84 electrons, and dxy + dx²−y² − (dxz + dyz)/2 − dz² is −0.02, with z along the axis of Vzz; Co3's d orbitals hold 7.80 electrons, and dxy + dx²−y² − (dxz + dyz)/2 − dz² is 0.00, with z along the axis of Vzz. These counts move charge from anions to cations, so they compare only between sites with like neighbours, and to about 0.03 electron. A positive imbalance makes Vzz more positive, but uneven p orbitals, which aren't counted, often outweigh it.", "At Ti1, Ti2 and Mn, a coarser mesh of k-points may change the gradient by up to a quarter, or by 0.04 × 10²¹ V/m² where it is small.", "At Ti2 the asymmetry comes out as 0.00, and 49Ti's coupling and highest NQR line as 0.066 and 0.014 MHz. Only Vzz is given as a value, and it shows only that the gradient is near zero, since in a metal so small a one may be mostly the k-mesh's noise."]}, "run_times": {"this_property": ["r²SCAN single point with electric field gradients, 2 runs (10 atoms, spin-polarised): 63 s (1,350 k-points) and 1.7 min (2,888 k-points) on 16 vCPUs (AMD EPYC).", "r²SCAN single point (10 atoms, 676 k-points, spin-polarised): 1.8 min on 4 vCPUs (AMD EPYC).", "Together these used 51 vCPU-minutes."]}}